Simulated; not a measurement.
{"formula": "RbCr5S8", "space_group": "C2/m", "property": "relaxed structure and formation energy", "method": {"name": "r²SCAN", "program": "dft", "known_error": "On compounds other than oxides and halides in our tests, it missed measured formation enthalpies by 0.06 eV per atom and volumes by 1.6% on average. Its competing phases and elements may have used any of our builds. Put on one zero, their energies agreed within 0.13 meV per atom in nine of ten, but about one magnetic run in fifty ended in another state."}, "notes": ["A learned potential took the relaxation's first steps, and DFT finished it. No distortion of lower symmetry was looked for, except any that an order of spins or orbitals brings, so the crystal may be unstable against one.", "The hull is built from a list of measured and predicted phases of these elements, in the same method. Most of those were relaxed by a learned potential and then loosely by DFT, which in a few left the potential's cell as it was.", "In our tests the cohesive energies of 22 transition metals missed by 0.4 eV per atom on average, and a compound carries its elements' errors in proportion.", "A label such as Cr1 counts that element's sites, in the structure's order.", "The formation energy is relative to bcc Rb, antiferromagnetic bcc Cr and orthorhombic S₈.", "Our list of phases has no other structure of this formula, so none was compared.", "Its gap is called direct or indirect in the zone of the magnetic cell, which is twice as large as the crystal's primitive cell and folds its bands.", "r²SCAN can choose the wrong magnetic order, or give one to a crystal that really has none."], "caution": "Some of these results are doubtful; see the notes after them.", "structure": {"cell": {"a": 18.008, "b": 3.501, "c": 8.736, "beta": 105.38}, "sites": [["Rb", "2a", 0, 0, 0], ["Cr", "2d", 0, 0.5, 0.5], ["Cr", "4i", 0.1607, 0, 0.481], ["Cr", "4i", 0.2051, 0, 0.8331], ["S", "4i", 0.0761, 0, 0.6496], ["S", "4i", 0.2605, 0, 0.3414], ["S", "4i", 0.3281, 0, 0.015], ["S", "4i", 0.4126, 0, 0.6665]], "relaxed_in": "r²SCAN", "before_relaxation": {"source": "a measured one from the Crystallography Open Database", "space_group": "C2/m", "cell": {"a": 17.835, "b": 3.452, "c": 8.654, "beta": 104.74}, "sites": [["Rb", "2a", 0, 0, 0], ["Cr", "2d", 0, 0.5, 0.5], ["Cr", "4i", 0.1578, 0, 0.4823], ["Cr", "4i", 0.2051, 0, 0.8354], ["S", "4i", 0.0752, 0, 0.6562], ["S", "4i", 0.2609, 0, 0.3451], ["S", "4i", 0.3305, 0, 0.0131], ["S", "4i", 0.4131, 0, 0.6724]]}}, "values": {"formation_energy_eV_per_atom": -1.152, "energy_above_hull_meV_per_atom": 0, "cohesive_energy_eV_per_atom": 4.14, "band_gap_eV": 1.21, "gap_is_direct": true, "least_direct_gap_eV": 1.21, "density_g_per_cm3": 3.76, "volume_Å3_per_atom": 18.96, "magnetic_order": "antiferromagnetic", "kind_of_order_is_decided_in_this_method": true, "net_moment_μB_per_formula_unit": 0.0, "dimensions_of_bonding": 3, "is_polar": false, "nearest_neighbours_Å": {"Cr–S": 2.36, "Rb–S": 3.41}, "neighbours": {"Rb": "10 S (4 at 3.41, 4 at 3.59 and 2 at 3.67 Å) and 2 Rb at 3.50 Å", "Cr1": "6 S (4 at 2.39 and 2 at 2.41 Å) [CrS₆ octahedron, angles 86 to 94°]", "Cr2 and Cr3": "6 S at 2.36 to 2.51 Å and 1 Cr at 2.97 Å [CrS₆ octahedron, angles 86 to 96°]", "S1": "4 Cr (1 at 2.38, 2 at 2.39 and 1 at 2.45 Å) and 1 Rb at 3.67 Å", "S2": "5 Cr (1 at 2.43, 2 at 2.50 and 2 at 2.51 Å)", "S3 and S4": "3 Cr at 2.36 to 2.41 Å and 2 Rb at 3.41 to 3.59 Å"}, "lowest_mixture_of_other_formulas": [{"formula": "RbCr3S5", "space_group": "C2/m", "share_of_atoms": 0.643, "formation_energy_eV_per_atom": -1.179, "structure_is_from": "the Materials Project"}, {"formula": "Cr2S3", "space_group": "R-3", "share_of_atoms": 0.357, "formation_energy_eV_per_atom": -1.044, "structure_is_from": "the Materials Project"}], "energy_above_that_mixture_meV_per_atom": -21}, "measured": ["Measured at an unlisted temperature: a = 17.835 Å, b = 3.452 Å, c = 8.654 Å and β = 104.74° (Huster, Zeitschrift für anorganische und allgemeine Chemie 447, 89, 1978; COD 1537444). The relaxed volume is 3.1% larger. In the measured cell, the relaxed fractional coordinates put every atom within 0.07 Å of its measured place.", "Measured: volume 18.40 Å³/atom (diffraction)."], "notes_on_the_results": {"notes": ["Through its 6 S, Cr1 shares edges with 6 Cr, and corners with 4 Cr (Cr–S–Cr 132°). Through its 6 S, Cr2 shares a face with 1 Cr, edges with 6 Cr, and corners with 4 Cr (Cr–S–Cr 130 to 132°). Through its 6 S, Cr3 shares a face with 1 Cr, edges with 4 Cr, and corners with 6 Cr (Cr–S–Cr 130 to 132°). That count leaves out Rb.", "The relaxed crystal is itself among the listed phases, one from the Materials Project, and the Materials Project or the COD lists a sample in its space group.", "Without a U, the gap in r²SCAN of a compound with moments on an open d shell can be several times too narrow."]}, "run_times": {"relaxation_and_ground_state": ["r²SCAN single point, 2 runs (14 atoms): 11 s (80 k-points, light settings) and 22 s (60 k-points, spin-polarised) on 4 vCPUs (AMD EPYC).", "r²SCAN single point, 38 runs (spin-polarised): from 5 s (14 atoms, 80 k-points, light settings) to 22 s (14 atoms, 192 k-points) on 16 vCPUs (AMD EPYC), summing to 6.9 min.", "r²SCAN relaxation, 5 runs (spin-polarised): from 11 s (14 atoms, 80 k-points, 2 steps) to 24 s (14 atoms, 40 k-points, 6 steps) on 16 vCPUs (AMD EPYC), summing to 81 s.", "r²SCAN single point with band energies, 2 runs (28 atoms, 96 k-points, spin-polarised): 17 s (bands at 10 k-points) and 33 s (bands at 34 k-points) on 16 vCPUs (AMD EPYC).", "Together these used 2.5 vCPU-hours."]}}